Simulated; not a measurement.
{"film": "amorphous In–Ga–Zn oxide (In:Ga:Zn = 3:1:1)", "defect": "one H in an oxygen vacancy", "method": "Plane-wave PAW DFT in VASP 6.6.1, with the potentials In_d, Ga_d_GW, Zn, O and H, at 450 eV, in a periodic amorphous cell of about 72 metal atoms, made self-consistent at the one k-point (¼, ¼, ¼). Each run begins with a rough one in PBEsol, which in a charged cell gives a BRMIX warning, as it starts from neutral atoms. Every run is a single point at a structure that r²SCAN relaxed in our DFT code, in a cell that a learned potential had quenched. A defect's structure is a minimum from a search about one site. It needn't be the lowest there, nor its charge the stable one. The cell has one defect for about 100 O, and a uniform background cancels any charge. Its O are matched to the perfect film's by the least movement, which also names any vacant site, and a distance from the defect is from the nearest of that site and its H. r²SCAN and LAK are meta-GGAs, and HSE06 is a screened hybrid. A shift is a core electron's binding energy, as XPS sees it, less its element's mean in the perfect cell. An initial-state shift has no hole, and is that of the depth of r²SCAN's 1s level, for the metals too. A shift with the hole comes from the cost in total energy of taking an electron from one atom's O 1s, In 3d, Ga 2p or Zn 2p shell and out of the cell, while the valence electrons relax, without spin, and the atoms and the other core electrons are held. That cost less the 1s level's depth is set against its mean over eight O, or two atoms of that metal, drawn at random from the perfect cell, and the difference is added to the initial-state shift. A defect's cell is aligned with the perfect one on the levels of the half of the atoms that lie furthest from the defect. The atoms described are any hydroxyl's O, the nearest metal to any H on metal and, where electrons are trapped, the nearby metal or pair of metals whose spheres gain most s electrons in r²SCAN. Beside an H, those must also match the metals that hold the electrons in our DFT code. If that leaves no O or no metal, the most changed one is added, which is that within 4 Å whose 1s level the defect moves most, up or down. In, Ga and Zn count as bonded to O within 2.65, 2.35 and 2.5 Å, and to H within 2.45, 2.2 and 2.25, and H to O within 1.3.", "film's_making": "The film is modelled by 8 cubic, periodic and stoichiometric cells of 168 atoms, with no surface and no hydrogen of their own. A learned potential cooled each from a melt, at 10 K/ps from 1,900 to 700 K, at no pressure. r²SCAN relaxed the cells to zero pressure, though a cube keeps a shear stress of about 1 GPa, and aged them: it put a vacancy (neutral, and +2) or a proton at each O, or a hydride beside each metal atom, relaxed, undid that and relaxed again, and kept any form that was over 0.04 eV lower with no O–O or metal–metal bond. A wider search can still find lower ones. A sputtered or ALD film isn't made so, and its structure may differ.", "known_errors": "An initial-state shift can have the wrong sign beside a defect: in our first 450 or so defects, r²SCAN's hole added 0.4 to 1.0 eV at a hydroxyl, and took 0.3 to 1.0 eV from a metal with trapped electrons, 0.2 ± 0.1 from a hydride's metal and 0.1 ± 0.2 from an O beside a vacancy. Beside a charged defect that was alone, with no free carriers, the shifts would be roughly 0.2 eV higher for each positive charge and lower for each negative one, which can be 100% of them, and that isn't added. The few drawn atoms leave the zero of the shifts with a hole unsure by about 0.04 eV, or 8% of a shift of 0.5 eV. In five defects' cells, a cutoff of 600 eV or four k-points moved r²SCAN's shifts by at most 0.01 eV, or 2% of their mean size. Between gases, such shifts were within about 5% of those of PySCF with all electrons, though each metal had only two or three gases. No larger cell was tried, and no second code has repeated a film.", "lab_check": "Against hydroxyls' measured O 1s shifts in eight crystalline hydroxides and oxyhydroxides, r²SCAN's were 14% (0.16 eV) off on average, mostly too small, which passes our bar of 25%. LAK's and HSE06's were 12% off. In amorphous InGaZnO₄, ZnGa₂O₄ and ZnAl₂O₄, seven separations of O 1s from a metal's line, less the same in that metal's own oxide, were 92% (0.23 eV) off in r²SCAN, which misses that bar, though the sources themselves scatter by 0.1 to 0.3 eV. The shifts of metal–metal bonds in GaSe and InSe had the right sign and were 33% too small, but are too few for a test. No shift at a vacancy or a hydride was checked.", "series": "XPS shifts: single H atoms in oxygen vacancies in amorphous In–Ga–Zn oxide (In:Ga:Zn = 3:1:1)", "cell": {"name": "cell 6, site 152", "atoms_with_no_defect": "In42 Ga14 Zn14 O98", "side_Å": 13.04, "film's_density_g/cm³": 6.27}, "charge": "+1", "hydrogen_is": "H on metal", "metals_about_the_vacant_site_in_the_perfect_film": "In2Zn2", "atoms_within_4_Å_of_the_defect_or_described_below,_by_their_numbers_in_this_cell,_xyz_in_Å": "the vacant site: -0.38 0.06 -0.59; H 167: 0.00 0.00 0.00; Zn 68: -0.28 -1.65 0.11; Zn 65: -1.09 1.21 0.80; In 25: 0.95 1.51 -1.38; O 150: -0.69 0.99 -2.53; O 92: -2.03 -1.70 -0.71; In 34: -1.84 -0.68 -2.48; O 139: 0.52 2.42 0.65; O 80: 1.13 0.09 2.79; O 136: -0.48 -2.37 1.89; O 89: -1.93 0.44 2.37; O 91: -2.48 2.31 0.08; O 164: 2.91 0.76 -0.95; O 133: 0.67 -3.02 -1.00; O 117: 1.52 -1.13 -2.98; In 9: 1.44 2.13 2.65; Zn 67: -1.43 2.88 -2.77; In 37: -0.68 -0.86 3.58; O 124: 0.25 3.52 -1.94; O 126: -3.83 0.08 -2.29; Zn 56: -3.86 1.67 -1.06; Zn 66: 0.83 -2.90 -2.93; Zn 57: -3.80 -1.88 -0.06", "atoms": [{"line": "O 1s of atom 92", "is": "the most changed O within 4 Å", "neighbours_(and_how_many_O_each_metal_has)": "Zn at 1.89 Å (4 O), Zn at 1.94 Å (3 O), In at 2.05 Å (4 O)", "from_the_defect_Å": 2.42, "in_the_perfect_film": "Zn at 1.88 Å (4 O), Zn at 1.97 Å (4 O), In at 2.09 Å (5 O)", "moved_from_there_Å": 0.37, "initial-state_shift_in_r²SCAN_eV": -0.26, "of_which_the_change_from_the_perfect_film_eV": 0.4, "shift_with_the_hole_eV": {"r²SCAN": -0.28, "LAK": -0.29, "HSE06": -0.32}}, {"line": "Zn 2p of atom 68", "is": "the nearest metal to an H on metal", "neighbours": "O at 1.93, 1.94 and 2.01 Å; H at 1.68 Å; nearest metal Zn at 3.03 Å", "from_the_defect_Å": 1.68, "in_the_perfect_film": "O at 1.92, 1.94, 1.97 and 2.02 Å; nearest metal Zn at 2.93 Å", "moved_from_there_Å": 0.16, "initial-state_shift_in_r²SCAN_eV": 0.52, "of_which_the_change_from_the_perfect_film_eV": 0.63, "shift_with_the_hole_eV": {"r²SCAN": 0.18, "LAK": 0.1, "HSE06": 0.17}}], "other_atoms_within_4_Å": {"columns": "the atom (and its neighbours), its distance from the defect in Å, its initial-state shift in r²SCAN, and the change in that from the perfect film, in eV", "rows": ["Zn 65 (3 O and 1 H, was 4 O) 1.82 0.72 0.86", "In 25 (5 O and 1 H, was 6 O) 2.12 0.41 0.24", "O 150 (In2Zn, was In3Zn) 2.18 -0.18 0.03", "In 34 (4 O, was 5 O) 2.50 -0.05 0.05", "O 139 (In3Zn) 2.55 0.18 0.24", "O 80 (In2Ga) 3.01 0.18 -0.03", "O 136 (In3Zn) 3.07 -0.02 -0.06", "O 89 (In3Zn) 3.09 0.32 0.06", "O 91 (GaZn2) 3.15 -0.20 0.17", "O 164 (In2Ga) 3.16 0.50 0.28", "O 133 (InZn3) 3.25 0.58 0.03", "O 117 (In2Zn) 3.28 -0.16 -0.04", "In 9 (5 O) 3.70 -0.09 0.05", "Zn 67 (4 O) 3.71 -0.11 -0.11", "In 37 (6 O) 3.75 -0.03 -0.03", "O 124 (In3Zn) 3.77 -0.15 -0.12", "O 126 (In3Zn) 3.84 0.38 -0.01", "Zn 56 (4 O) 3.86 -0.33 0.00", "Zn 66 (3 O) 3.97 0.96 0.00", "Zn 57 (4 O) 3.97 -0.02 0.04"]}, "initial-state_shifts_in_r²SCAN_of_the_cell's_97_O": {"mean_change_from_the_perfect_film_of_the_12_within_4_Å_eV": 0.08, "greatest_eV": {"here": 0.79, "at_the_same_sites_in_the_perfect_film": 0.77}, "number_over_+0.8_eV": {"here": 0, "at_the_same_sites_in_the_perfect_film": 0}}, "rough_addition_to_the_shifts_beside_the_defect_if_it_were_alone,_with_no_background_or_free_carriers,_as_a_point_charge_in_the_film's_calculated_static_permittivity_eV": 0.18, "mean_seconds_for_one_hole_on_16_vCPUs,_with_the_last_two_starting_from_r²SCAN's_orbitals": {"the start in PBEsol": 282, "r²SCAN": 465, "LAK": 526, "HSE06": 2880}, "run_times": ["r²SCAN ground state, with core levels and field gradients, in VASP, 2 runs (168 atoms): 734 to 889 s each on 16 vCPUs (AMD EPYC, Intel Xeon).", "single points with a core hole in r²SCAN, then LAK, then HSE06, in VASP, 2 runs (168 atoms): 4,058 to 4,250 s each on 16 vCPUs (AMD EPYC).", "LAK ground state, with core levels and field gradients, in VASP (168 atoms): 928 s on 16 vCPUs (AMD EPYC).", "HSE06 ground state, with core levels and field gradients, in VASP (168 atoms): 3,793 s on 16 vCPUs (AMD EPYC)."]}